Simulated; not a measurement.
{"formula": "Sr2SnO4", "space_group": "I4/mmm", "property": "point defect", "of": {"defect": "Sr on Sn's site"}, "method": {"name": "r²SCAN supercell at one k-point, searched from several starting structures in PBEsol, corrected for its size, and set against HSE06's band edges", "program": "VASP 6.6.1, with our DFT code for the band edges and the permittivity, and pydefect 0.10.1 for the correction", "known_error": "This sort of defect wasn't checked systematically, but donors' levels deeper than 0.1 eV were 0.4 eV from measured ones on average, and anion vacancies' 0.6 eV; formation energies were 0.5 eV off for Schottky and Frenkel pairs, nearly all in halides, and a like calculation of neutral oxygen vacancies was 0.8 eV off."}, "notes": ["Charges from 0 to −2 were calculated, in a supercell of 63 atoms whose images lie 10.7 Å apart. There, at one mean-value k-point, away from Γ, VASP relaxed six defect structures with PBEsol, and then, with r²SCAN, the best at each charge that the defect held. A relaxation stops, often at its first step in the second functional, once it is predicted to gain under 4 meV more in the first or 8 meV in the second, and that gain is counted. One that runs out of steps may have up to 50 meV left. The size correction (after Kumagai and Oba) uses a static permittivity of 12 to 28 by axis.", "Only the nearest neighbours are listed, so longer bonds may be left out.", "The remaining notes are on the crystal's structure and ground state.", "The gap in r²SCAN is typically 20 to 30% too narrow, by our tests."], "caution": "Some of these results are doubtful; see the notes after them.", "values": {"stable_charges": null, "transition_levels": null, "formation_energy_with_fermi_level_at_valence_band_top_eV": null, "formation_energy_with_fermi_level_in_mid_gap_eV": null}, "structure": {"cell": {"a": 4.057, "c": 12.622}, "sites": [["Sr", "4e", 0, 0, 0.3537], ["Sn", "2a", 0, 0, 0], ["O", "4c", 0, 0.5, 0], ["O", "4e", 0, 0, 0.1633]], "relaxed_in": "r²SCAN", "starting_structure": "a calculated one from the Materials Project"}, "ground_state": {"method": "r²SCAN", "program": "our DFT code", "energy_above_hull_meV_per_atom": 6, "magnetic_order": "none"}, "notes_on_the_results": {"notes": ["The band edges are HSE06's, by our DFT code, 4.5 eV apart. Aligned by the mean electrostatic potential, HSE06's valence-band top lies 0.77 eV below r²SCAN's, and its conduction-band bottom 0.14 eV above r²SCAN's, whose gap is 3.60 eV with the supercell's settings. These values leave out spin–orbit coupling, which hardly changes the ground state's gap. Unless it is said below, a deep level stays put while those edges move, so its depth changes by that edge's shift.", "The defect's levels aren't settled, since at a charge of 0 and −1 the whole cell rearranged. Started from the same rearrangement, the perfect supercell gains nothing that matters in PBEsol, so the rearrangement is the defect's own, and reaches too far for this cell.", "The study goes on without counting those runs of the defect, so none of the numbers below is settled. That leaves no calculated state at a charge of 0 and −1, though one there may be stable. It may lie far lower, so any formation energy below may be far too high, and any charge beyond those that were calculated is a guess. As the Fermi level rises through the gap, the defect's charge goes from 0 to −1, then −2. (0/−1) isn't settled: at a charge of 0, a state that holds its hole may be missing. (−1/−2) isn't settled: at a charge of −1, a state that holds its hole may be missing. It isn't known whether the defect can turn positive.", "At a charge of −2, it has 6 O at 2.20 to 2.36 Å, where Sn had 6 O at 2.03 to 2.06 Å.", "Formation energy, not settled: 3.18 eV with the Fermi level in mid-gap (7.47 eV or less at the valence-band top and −1.33 eV at the conduction-band bottom), under the conditions of growth that favour the defect most, with chemical potentials, counted from the elements at 0 K, of −4.85 eV for Sr and −4.35 eV for Sn, in equilibrium with O₂ gas at 1000 K and 1 bar and solid SrO from the Materials Project. Under the conditions that favour it least, it costs 2.30 eV more. Where the energy is below zero, the defect would form until it had moved the Fermi level.", "At a charge of 0 and −1 at least one starting structure didn't settle, or rearranged the whole cell, and is left out. Not every starting structure settled in the search for a distortion that traps a hole at a charge of −2, so a lower state at a charge of −1 may have been missed.", "These further numbers aren't settled. States at a charge of 0 and −1 aren't counted, since the whole cell rearranged. If they are counted, then by r²SCAN's own states, at 0, −1 and −2, (0/−1) lies 0.63 eV above the valence-band top, and (−1/−2) lies 2.15 eV below the conduction-band bottom. The formation energy in mid-gap is then 3.07 eV, under the conditions of growth that favour the defect most. At a charge of −1 the search for a trapped hole found one that is bound by 1.98 eV, but without the hole that structure relaxes in PBEsol to 0.82 eV below the counted one at −2. The distortion that traps the hole costs 0.64 eV, so that its light would peak at 1.89 eV.", "The remaining notes are on the crystal's structure and ground state.", "The crystal lies 6 meV per atom above another structure of this formula, one from the Materials Project in space group P4_2/ncm."]}, "run_times": {"this_property": ["Our DFT code, r²SCAN single point (7 atoms, 100 k-points): 3 s on 4 vCPUs (AMD EPYC).", "Our DFT code, HSE06 single point with band energies (7 atoms, 75 k-points, bands at 2 k-points): 16 s on 16 vCPUs (AMD EPYC).", "Our DFT code, r²SCAN single point with band energies (7 atoms, 243 k-points, bands at 4 k-points): 4 s on 4 vCPUs (AMD EPYC).", "Our DFT code, r²SCAN DFPT Γ-point phonons, permittivity and Born charges with their ground state (7 atoms, 100 k-points, further k-points of its own for the field's response): 16 s on 4 vCPUs (AMD EPYC).", "pydefect, finite-size charge corrections, 11 runs: 2 to 4 s each on 4 vCPUs, summing to 29 s.", "Its runs, timed or not, include those on the perfect crystal, and any on an element, but not those behind its hull of competing phases."]}}